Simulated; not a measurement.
{"formula": "Cs2Sr(N3)4", "space_group": "Cmcm", "property": "effective masses", "method": {"name": "r²SCAN without spin–orbit coupling or phonons, as the bare bands' conductivity masses, averaged over each edge's carriers at 300 K", "program": "The DFT code and BoltzTraP2 26.3.1", "known_error": "We have no test on bands as narrow as its holes', whose masses depend strongly on the functional, and whose real carriers often hop as small polarons, while in our tests the electrons' masses of 12 semiconductors were 8% off HSE06's."}, "notes": ["A carrier's mass is the harmonic mean over directions.", "The distance to the next band is the least at one k-point, among the states within 0.1 eV of the edge.", "A density-of-states mass gives the effective density of states at 300 K, and can lie under the conductivity mass where a band isn't parabolic.", "Values are capped at 50 mₑ. A heavier mass is only rough, and the interpolation's noise can make it far too light.", "Coordinates of k are in the reciprocal axes of the conventional cell.", "The remaining notes are on the crystal's structure and ground state.", "r²SCAN makes azides too stable beside N₂. So an azide can seem stable though the real one would release energy by giving off N₂.", "The gap in r²SCAN is typically 20 to 30% too narrow, by our tests."], "structure": {"cell": {"a": 12.711, "b": 14.549, "c": 11.787}, "sites": [["Cs", "8f", 0, 0.1183, 0.0823], ["Cs", "8g", 0.2446, 0.3802, 0.25], ["Sr", "8f", 0, 0.3654, 0.5788], ["N", "4c", 0, 0.3344, 0.25], ["N", "4c", 0, 0.7697, 0.25], ["N", "4c", 0, 0.8506, 0.25], ["N", "4c", 0, 0.9315, 0.25], ["N", "8d", 0.25, 0.25, 0], ["N", "8e", 0.194, 0, 0], ["N", "8e", 0.2858, 0, 0], ["N", "8e", 0.3787, 0, 0], ["N", "8f", 0, 0.3345, 0.1503], ["N", "8g", 0.1344, 0.591, 0.25], ["N", "8g", 0.1956, 0.1547, 0.25], ["N", "8g", 0.22, 0.6233, 0.25], ["N", "16h", 0.1649, 0.2583, 0.5372]], "relaxed_in": "r²SCAN", "starting_structure": "a calculated one from the Materials Project"}, "values": {"electron_mass_mₑ": 2.5, "electron_masses_by_direction_mₑ": {"along c": 1.4, "along a": 2.4, "along b": 18}, "electron_density_of_states_mass_mₑ": 4.0, "effective_density_of_conduction_states_at_300_K_per_cm3": 2e+20, "conduction_bottom_at": "near k = (0.6, 0, 0)", "distance_to_the_next_conduction_band_eV": 0.11, "hole_mass_mₑ": 17, "hole_masses_by_direction_mₑ": {"along c": 7.3, "along a": 38, "along b": "over 50"}, "hole_density_of_states_mass_mₑ": 11, "effective_density_of_valence_states_at_300_K_per_cm3": 8.6e+20, "valence_top_at": "zone-boundary point k = (0, 1, 0)", "distance_to_the_next_valence_band_eV": 0.0}, "ground_state": {"method": "r²SCAN", "program": "dft", "energy_above_hull_meV_per_atom": 30, "magnetic_order": "none"}, "notes_on_the_results": {"notes": ["Holes, whose edge lies at the zone-boundary point k = (0, 1, 0): 7.34 mₑ along c, 37.8 along a and 52 along b, with a harmonic mean of 16.5. Their density-of-states mass, with all bands and valleys, is 10.5 mₑ. At the edge's own wavevector, the next band lies 0.07 eV lower. Among the states within 0.1 eV of the edge, that vertical distance falls to zero."]}, "run_times": {"this_property": ["r²SCAN single point with band energies, 7 runs (60 atoms, 8 k-points): from 13 s (bands at 1 k-point) to 2.8 min (bands at 320 k-points) on 16 vCPUs (AMD EPYC), summing to 11 min.", "BoltzTraP2, band interpolation and Boltzmann transport (60 atoms, 24 bands, 543 irreducible k-points): 9 s on 4 vCPUs (AMD EPYC).", "Together these used 2.8 vCPU-hours."]}}